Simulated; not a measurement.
{"fragment": "H2", "formula": "H2", "covered_by": "Me-amd*, 4 in the cell, or 2.5 a nm²", "abbreviations": {"Me-amd": "N,N'-dimethylacetamidinate, C4H9N2"}, "face": "Rh(111)", "about": "Part of a network of reactions for the thermal atomic layer deposition of Rh on itself. The slab was cut from the crystal at rev-vdW-DF2's lattice (a = 3.811 Å), and is 6.6 Å thick, with its lowest 50% of atoms held. In rev-vdW-DF2's tests of this slab with Cl, CO and an adatom, a finer k-mesh than the energies' moved an energy of adsorption by up to 0.01 eV (0.6%), a wider cell (where the site was the same) by 0.04 eV (2.1%), and more held layers by 0.06 eV (3.0%), where the percentages are of those energies' mean size. The clean slab has no moment in rev-vdW-DF2, but r²SCAN+rVV10 has a magnetic state that is 3 meV an atom lower, which isn't used.", "method": "Plane-wave PAW DFT in our DFT code. rev-vdW-DF2 made the structures and vibrations, from starts that learned potentials proposed, and r²SCAN+rVV10, optB88-vdW and RPBE are single points on those structures. optB88-vdW is close kin to rev-vdW-DF2, so their agreement shows little. RPBE has no dispersion, so it binds large fragments too weakly, to the slab and to each other. A star marks what is adsorbed. Energies are electronic, with no zero-point energy unless they say so. PET-MAD ran with D3 dispersion. The slab is Rh100, with its lowest 50 atoms held, in a cell of 1.57 nm² by 25 Å, with a dipole correction. Its k-mesh is 2×2 shifted for structures and 3×3 for energies, which are extrapolated from a Gaussian smearing of 0.2 eV. Each energy had a search for lower electronic states. rev-vdW-DF2's also tested for a magnet, and the other methods have spin only where it found one. In a bond or a structure the slab's atoms are marked (s) and the layer's (l), and z is from the slab's highest atom under the layer alone. Atoms count as bonded within 1.22 times the sum of their covalent radii plus 0.1 Å, and hollows of different stacking aren't told apart. Wavenumbers are with the slab held still, so by the reduced mass the stretch of a bond to one of its atoms is too low, by up to about half where that atom is much the lighter. The layer is held still too, so the stretch of a heavy atom's bond to one of its light atoms can be several times too low. The layer's copies are spectators, and whatever the equation names is added to them. Every structure has that same count, which stay whole on the slab but are arranged anew, and its energy is taken against the layer alone, as its own search arranged it, which needn't be the lowest way. What is added can squeeze the spectators into the rest of a small cell, which can cost more than on a wide face at this coverage. Only a metal atom that is added, bare or in a complex, may bond to spectators, and not if one of its ligands is their like. Any other bond to one counts as another species, and so as another step. Whether such a layer would form, or last at a process's temperature, isn't tested here.", "the_layer_alone_in_rev-vdW-DF2": {"copies_by_their_bonds": {"N to 1 Rh (×2)": 4}}, "known_errors": ["Against 9 binding energies of H, O and small molecules on Ru, Rh and Ir, derived from measurements, the mean absolute error was 0.33 eV (29% of the mean size) in rev-vdW-DF2, 0.49 (43%) in r²SCAN+rVV10, 0.33 (29%) in optB88-vdW and 0.29 (25%) in RPBE. In rev-vdW-DF2, all of them were too strong. RPBE's error is mostly that of NH₃ and two alkanes, which it binds too weakly or not at all. In rev-vdW-DF2, 7 differences between them of over 0.2 eV (0.61 on average) were 25% off, and 100% had the right sign. So rev-vdW-DF2 missed our pass mark (0.2 eV and 25%, with differences under 50% off and 85% right in sign). Trends between faces are barely tested. No measured case had a halogen, a precursor or a large ligand, or was on Mo or a compound.", "That check is of clean faces. Among spectators only two values were checked, water's binding among O on Ru and CO's barrier to burning among O on Rh (with 0.44 of a layer, against the measured 0.5), and the mean absolute error was 0.18 eV (20% of the mean size) in rev-vdW-DF2, 0.33 (37%) in r²SCAN+rVV10, 0.18 (21%) in optB88-vdW and 0.27 (30%) in RPBE. These are too few for a pass.", "A lower arrangement may exist. A fragment that is no step's reactant has seldom had such a start.", "Of 161 random states and tops on covered faces, a search twice as long from another seed found one lower by over 0.1 eV for 29 (18%), by 1.12 eV at most, and only a higher one for 25. It found one for 1 of the 2 that had none.", "In 14 random cases with no spin in the narrower cells, VASP's r²SCAN+rVV10 gave the saddles' heights over their two ends within 0.008 eV of this program's on average (1.0% of their mean size), and 0.04 eV at worst."], "search": "The learned potential PET-MAD relaxed 56 starts, and then 32 changes to the lowest. The starts brought the free molecule down onto the layer or into a hole in it, or took its poses from the clean face, so a lower form may lie behind a barrier. Some were set aside, as it broke up (7 starts). Another learned potential relaxed the lowest again. DFT relaxed 5 of the proposed structures.", "reaction": "H2(g) → H2*", "its_energy_eV": {"covered": {"rev-vdW-DF2": -0.35, "r²SCAN+rVV10": -0.53, "optB88-vdW": -0.29, "RPBE": -0.03, "range": "0.50 eV, 167% of their mean size (0.24 eV without RPBE)", "signs": "too near zero to tell"}, "clean": {"rev-vdW-DF2": -0.47, "r²SCAN+rVV10": -0.65, "optB88-vdW": -0.39, "RPBE": -0.22}}, "rise_from_the_clean_face_eV": {"rev-vdW-DF2": 0.11, "r²SCAN+rVV10": 0.12, "optB88-vdW": 0.1, "RPBE": 0.19, "range": "0.09 eV, 69% of their mean size (0.02 eV without RPBE)", "signs": "agree"}, "entrance": "PET-MAD pressed the molecule through the layer onto the slab and lifted it off in several ways, and DFT relaxed only the highest point of the lowest one or two, with the height of its centre held and springs that keep its bonds from stretching far, which can raise it. A point whose layer then moved by over 0.8 Å is passed over, so the easiest way in may be lower. It lay 6.4 Å from the slab, and at -0.02 eV against the free molecule in rev-vdW-DF2. So no clear barrier over the gas was seen, but the potential may hide one further in. The layer moved by up to 0.3 Å in that relaxation, so a point further in may lie higher.", "in_rev-vdW-DF2": {"bonded": "H to 1 Rh (×2)", "bonded_on_the_clean_face": "H to 1 Rh (×2)", "bonds_to_the_slab_Å": {"H1–Rh(s)": [1.68], "H2–Rh(s)": [1.68]}, "own_bonds_Å": {"H1–H2": 0.95}, "bader_charge_e": -0.01, "bader_charges_e": {"H1": -0.01, "H2": -0.01}, "work_function_eV": {"the_layer_alone": 3.09, "with_it": 3.06}, "wavenumbers_cm-1": "217 269 361 725 1757 2208", "to_the_nearest_spectators_Å": ["H1–N(l) 2.75", "H2–H(l) 3.61", "H1–H(l) 3.77"], "structure_Å": "H1 0.00 0.00 1.61; H2 0.48 0.82 1.60; Rh(s) 0.34 0.32 0.00; N(l) 1.91 -1.93 2.03; H(l) 1.69 3.86 3.13; H(l) -2.11 -2.71 3.17"}, "notes": ["Some of the clean face's values are from a cell of another width."], "doubts": ["Some of these results are doubtful; see the notes after them."], "notes_on_the_results": {"doubts": ["On PET-MAD 7 of 56 starts of H2* broke up, so it may split where it reaches the slab, as most of those starts put it in a ready hole in the layer. Its state is only the lowest that stayed whole.", "On PET-MAD 30 of 40 starts of H2* on the clean face broke up, so it may split as it lands. Its state is only the lowest that stayed whole."]}, "run_times": ["a search for a fragment's layers with the learned potential PET-MAD (220 atoms): 6,507 s on 16 vCPUs (AMD EPYC).", "anneals by molecular dynamics, and relaxations with a learned potential, and not DFT (160 atoms): 91 s on one shared H100.", "relaxations with a learned potential, and not DFT, 2 runs (160 to 162 atoms): 2 s each on one shared H100.", "rev-vdW-DF2 relaxation of a slab in our DFT code, 9 runs (160 to 162 atoms): 253 to 1,014 s each on 16 vCPUs (AMD EPYC, Intel Xeon).", "rev-vdW-DF2 single point on a slab in our DFT code, with a search for lower electronic states, 6 runs (160 to 162 atoms): 78 to 1,406 s each on 16 vCPUs (AMD EPYC, Intel Xeon).", "a search for a fragment's poses with the learned potential PET-MAD (102 atoms): 311 s on 16 vCPUs (AMD EPYC).", "a search for a fragment's poses among spectators with the learned potential PET-MAD (162 atoms): 1,445 s on 16 vCPUs (Intel Xeon).", "r²SCAN+rVV10 single point on a slab in our DFT code, with a search for lower electronic states, 4 runs (160 to 162 atoms): 346 to 629 s each on 16 vCPUs (AMD EPYC).", "optB88-vdW single point on a slab in our DFT code, with a search for lower electronic states, 4 runs (160 to 162 atoms): 123 to 198 s each on 16 vCPUs (AMD EPYC, Intel Xeon).", "RPBE single point on a slab in our DFT code, with a search for lower electronic states, 4 runs (160 to 162 atoms): 94 to 206 s each on 16 vCPUs (AMD EPYC, Intel Xeon).", "rev-vdW-DF2 force constants of an adsorbate by finite differences in our DFT code (162 atoms): 1,297 s on 16 vCPUs (Intel Xeon).", "rev-vdW-DF2 relaxation with a molecule's height held in our DFT code, with the learned potential PET-MAD choosing the steps, 2 runs (162 atoms): 158 to 234 s each on 16 vCPUs (AMD EPYC, Intel Xeon)."]}